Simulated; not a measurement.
{"formula": "KTlPuBr6", "space_group": "P-31c", "property": "band gap", "method": {"name": "HSE06, without phonons or spin–orbit coupling", "program": "dft", "known_error": "We have no test on such magnets, and in our tests on four magnetic dioxides of actinides HSE06 missed the measured gap by 0.3 eV on average."}, "notes": ["The least direct gap is taken within one spin.", "Spin–orbit coupling, which is left out, splits a partly filled f shell, and may change this gap markedly.", "The remaining notes are on the crystal's structure and ground state.", "A partly filled 5f shell has several states in r²SCAN, and a calculation can end in one that is up to 0.1 eV per atom above the lowest, with another gap and another ranking of the magnetic orders.", "r²SCAN puts the filled 5f levels of plutonium too high and the empty ones too low, so the real gap may be much wider than r²SCAN's, as it was by 1.5 to 2 eV in our tests of three dioxides.", "r²SCAN+rVV10 can choose the wrong magnetic order, or give one to a crystal that really has none."], "caution": "The crystal's structure or ground state is in some doubt; see the notes after the results.", "structure": {"cell": {"a": 7.95, "c": 12.466}, "sites": [["K", "2c", "1/3", "2/3", 0.25], ["Tl", "2b", 0, 0, 0], ["Pu", "2d", "2/3", "1/3", 0.25], ["Br", "12i", 0.0465, 0.3816, 0.6242]], "relaxed_in": "r²SCAN+rVV10", "starting_structure": "a calculated one from the Alexandria database"}, "values": {"band_gap_eV": 1.49, "gap_type": "between opposite spins", "valence_top_at": "Γ", "conduction_bottom_at": "M", "least_direct_gap_eV": 1.62, "least_direct_gap_at": "Γ", "band_gap_with_spin_orbit_eV": null}, "ground_state": {"method": "r²SCAN+rVV10", "program": "dft", "energy_above_hull_meV_per_atom": 50, "band_gap_eV": 0.74, "band_gap_with_spin_orbit_eV": 0.76, "magnetic_order": "ferromagnetic", "kind_of_order_is_decided_in_this_method": false}, "notes_on_the_results": {"notes": ["The valence top is in the minority spin, and the conduction bottom in the other.", "HSE06 with spin–orbit coupling isn't set up here for magnets. The change that the coupling makes in r²SCAN+rVV10 would leave a gap of 1.51 eV, but what it does to this partly filled shell there needn't hold in HSE06.", "The remaining notes are on the crystal's structure and ground state.", "The ground state's moments on plutonium are the spins alone, without the orbital moments that spin–orbit coupling brings. The real moments on plutonium, and their order, may be quite different, or they may vanish.", "The magnetic order is undecided, since the lowest states are too close to rank with confidence.", "A distortion to a lower symmetry strains the crystal by up to 1.2% and shifts atoms by up to 0.04 Å, which is averaged out in the structure that is given."]}, "run_times": {"this_property": ["HSE06 single point with band energies, 2 runs (18 atoms, 12 k-points, bands at 8 k-points, spin-polarised): 20 to 33 min each on 32 vCPUs (Intel Xeon).", "PBEsol+U single point, 2 runs (18 atoms, 4 k-points, spin-polarised): 35 s to 2.7 min each on 4 vCPUs (Intel Xeon).", "PBEsol+U single point (18 atoms, 4 k-points, spin-polarised): 1.8 min on 16 vCPUs (Intel Xeon).", "PBEsol+U search for the lowest filling of the orbitals (18 atoms, 4 k-points, spin-polarised, light settings): 8.6 min on 4 vCPUs (Intel Xeon).", "Together these used 30 vCPU-hours."]}}